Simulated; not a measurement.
{"formula": "BiPtSe", "space_group": "P2_13", "property": "vacancy", "of": {"defect": "Se vacancy", "charge": 0}, "method": {"name": "r²SCAN supercell, relaxed in a fixed cell", "program": "dft", "known_error": "In 25 pure metals the vacancy's energy was 0.3 eV from the measured one on average and up to 1.1 eV off; no alloy or metallic compound was checked, and of magnetic compounds only two oxides, whose O vacancies were 0.3 and 0.9 eV too high."}, "notes": ["It is in a supercell of 48 atoms that repeats every 11.3 Å.", "In the compound the chemical potential of Se is at most its element's, and wherever it is lower, the vacancy costs less by as much.", "The values leave out spin–orbit coupling."], "values": {"formation_energy_with_its_atom_put_in_its_element_eV": 1.53, "the_same_with_no_atom_moved_eV": 2.12, "element_as": "trigonal Se (space group P3_121)", "change_of_net_moment_muB": 0.0}, "structure": {"cell": {"a": 6.505}, "sites": [["Bi", "4a", 0.3716, 0.3716, 0.3716], ["Pt", "4a", 0.0104, 0.0104, 0.0104], ["Se", "4a", 0.6201, 0.6201, 0.6201]], "relaxed_in": "r²SCAN", "starting_structure": "a calculated one from the Materials Project"}, "ground_state": {"method": "r²SCAN", "program": "dft", "energy_above_hull_meV_per_atom": 0, "magnetic_order": "none"}, "notes_on_the_results": {"notes": ["Relaxing moves the nearest atoms: 3 Pt by 0.10 Å outwards; 1 Bi by 0.56 Å inwards.", "A learned potential (PET-OMat) gave DFT its first guess. It also pushed the atoms around this vacancy to look for other minima, and the lowest that it reached in that way led DFT to a higher form. From the undistorted crystal, DFT reached the same energy. Also relaxed: the same site from a pushed guess, 0.28 eV higher (its largest move is Pt's 2.28 Å and its shortest new contact is Bi–Pt at 2.71 Å). That comparison is only on the relaxation's coarser k-points."]}, "run_times": {"this_property": ["The learned potential PET-OMat, relaxations of a supercell with a vacancy (47 atoms, 1 defect position): 24 s on 16 vCPUs (Intel Xeon).", "r²SCAN relaxation in a fixed cell, 4 runs (3×3×3 k-mesh): from 49 s to 3.1 min (both of those: 47 atoms, 6 steps) on 16 vCPUs (Intel Xeon), summing to 6.4 min.", "r²SCAN single point, 8 runs (47 atoms): from 40 s (3×3×3 k-mesh) to 4.3 min (3×3×3 k-mesh, spin-polarised) on 16 vCPUs (Intel Xeon), summing to 17 min.", "r²SCAN single point, 2 runs (12 atoms): 26 s (108 k-points) and 65 s (500 k-points) on 4 vCPUs (Intel Xeon).", "Together these used 6.5 vCPU-hours.", "Its runs, timed or not, include those on the perfect crystal, but not any shared ones behind its element's energy."]}}